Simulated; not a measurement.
{"formula": "LiZnAsO4", "space_group": "R3", "property": "spin–orbit splittings at the band edges", "method": {"name": "r²SCAN with spin–orbit coupling", "program": "dft", "known_error": "In our tests on 11 semiconductors with no atom heavier than tellurium, r²SCAN's split-off energies were typically 5% under the measured ones (in Carrier and Wei, arXiv:cond-mat/0403409), while its gaps are usually too narrow, and its spin splittings have had only one test against measurement (Sakano et al., arXiv:1205.3005)."}, "notes": ["The bands, and so the gap, were made self-consistent with spin–orbit coupling, with no atom moved.", "The remaining notes are on the crystal's structure and ground state.", "The gap in r²SCAN is typically 20 to 30% too narrow, by our tests."], "structure": {"cell": {"a": 14.057, "c": 9.365}, "sites": [["Li", "9b", 0.0174, 0.2081, 0], ["Li", "9b", 0.1422, 0.6886, 0.1654], ["Zn", "9b", 0.0211, 0.2138, 0.331], ["Zn", "9b", 0.1416, 0.686, 0.4968], ["As", "9b", 0.0166, 0.2137, 0.6663], ["As", "9b", 0.1369, 0.6832, 0.8326], ["O", "9b", 0.0054, 0.3277, 0.6658], ["O", "9b", 0.01, 0.6677, 0.8353], ["O", "9b", 0.0801, 0.2072, 0.8155], ["O", "9b", 0.0837, 0.2102, 0.5178], ["O", "9b", 0.1016, 0.2125, 0.1642], ["O", "9b", 0.2052, 0.7486, 0.6825], ["O", "9b", 0.2076, 0.7506, 0.9804], ["O", "9b", 0.2169, 0.1127, 0.6644]], "relaxed_in": "r²SCAN", "starting_structure": "a calculated one from the Materials Project"}, "values": {"r²SCAN_gap_without_the_coupling_eV": 3.86, "r²SCAN_gap_with_the_coupling_eV": 3.85, "valence_top_at": "Γ", "conduction_bottom_at": "Γ", "valence_spin_splitting_meV": 0, "valence_spin_splitting_coefficient_α_eV_Å": "under 0.05", "conduction_spin_splitting_meV": 0, "conduction_spin_splitting_coefficient_α_eV_Å": "under 0.05"}, "ground_state": {"method": "r²SCAN", "program": "dft", "energy_above_hull_meV_per_atom": 0, "magnetic_order": "none"}, "notes_on_the_results": {"notes": ["Without the coupling, neither edge is a threefold level that lies clear of the other bands, so no split-off energy is given.", "Spins at the valence edge: the band's two branches lie within 1 meV of each other. Near Γ they have no splitting that is linear in k, or one with a coefficient under 0.05 eV Å. The fit gives about 0.011, which is too small to be resolved here.", "Spins at the conduction edge: the band's two branches lie within 1 meV of each other. Near Γ they have no splitting that is linear in k, or one with a coefficient under 0.05 eV Å."]}, "run_times": {"this_property": ["r²SCAN+SOC single point with band energies (42 atoms, 3×3×3 k-mesh, with a search for the band edges over many further k-points): 2.0 min on 16 vCPUs (AMD EPYC)."]}}